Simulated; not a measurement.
{"formula": "La2CuIn2", "space_group": "C2/m", "property": "optical response and colour of a metal", "method": {"name": "r²SCAN", "program": "dft", "known_error": "In our tests on 21 metals, its reflectance near 633 nm missed the measured one by 4 percentage points in the median, but by 19 to 28 in copper, TiN and AuAl₂, and in an earlier test by 38 in VN."}, "notes": ["The spectrum is that of independent particles, without local fields or spin–orbit coupling. The free electrons' damping isn't calculated, but taken as 0.1 eV. The transitions between bands are smeared by 0.1 eV, and their lifetimes, which would smooth peaks and dips, are left out.", "A reflectance is a flat surface's at normal incidence, and the colour is that of its mirror reflection in daylight. They and ε are means over polarisations. The film is free-standing and has that mean ε, and the sunlight is AM1.5G. The sphere is far smaller than the wavelength, and a value for a range is a mean over photon energy.", "r²SCAN puts the filled d bands of Cu too high, so any transitions from them begin too low, in a true metal by some tenths of an eV. r²SCAN misplaces the f levels of La, so the transitions from or to them are unreliable.", "The lowest plasmon is taken as the first energy at which ε₁ rises through zero with an ε₂ under 2, or under 5 if that zero is sharp. The strongest peak of energy loss can lie far higher. Over 8 eV ε₁ often grazes zero, so the plasmon can be many eV wide, and another zero could have counted. Its energy hasn't been tested against measurement."], "structure": {"cell": {"a": 11.27, "b": 4.77, "c": 11.672, "beta": 118.19}, "sites": [["La", "4i", 0.02, 0, 0.3371], ["La", "4i", 0.1865, 0, 0.1108], ["Cu", "4i", 0.2746, 0, 0.6528], ["In", "4i", 0.3498, 0, 0.4373], ["In", "4i", 0.4844, 0, 0.121]], "relaxed_in": "r²SCAN", "starting_structure": "a calculated one from the Alexandria database"}, "values": {"unscreened_plasma_energy_of_free_electrons_eV": 2.24, "least_unscreened_plasma_energy_over_polarisations_eV": 1.95, "polarisation_of_plasmon_and_onset": "in the direction in which the crystal conducts best", "lowest_plasmon_eV": 11.61, "interband_onset_eV": null, "reflectance_percent": {"450 nm": 48, "550 nm": 53, "633 nm": 53, "650 nm": 53}, "permittivity_at_633_nm": {"ε1": -0.14, "ε2": 19}, "interband_ε2": {"0.5 eV": 56, "0.75 eV": 40, "1 eV": 29, "1.25 eV": 24, "1.5 eV": 20, "2 eV": 19, "3 eV": 8.9, "5 eV": 7.5}, "plasmonic_quality_−ε1/ε2_at_633_nm": 0.01, "colour_CIELAB": {"L*": 78, "a*": -2, "b*": 5, "C*": 5}, "sunlight_absorbed_by_an_opaque_piece_percent": 46, "daylight_through_a_10_nm_film_percent": 27, "width_of_hyperbolic_range_eV": 0.0, "absorption_of_a_small_sphere_in_water_um2_per_um3": {"400 to 700 nm": 20, "700 to 1350 nm": 6.3}, "mean_interband_ε2_from_800_to_2500_nm": 32}, "ground_state": {"method": "r²SCAN", "program": "dft", "energy_above_hull_meV_per_atom": 47, "magnetic_order": "none"}, "notes_on_the_results": {"notes": ["The free electrons' plasma energy is 2.24 eV (2.6 along b, 2.1 at 20° from a and 1.9 at 48° from c). The plasmon is given for light polarised in the direction in which the crystal conducts best. That polarisation's ε₁ first rises through zero at 1.12 eV, but with an ε₂ of 23 that is too damped to count as a plasmon. The lowest zero that is sharp, or has little loss, is the plasmon at 11.61 eV.", "For light polarised in the direction in which the crystal conducts best, the ε₂ of the transitions between bands is already over 1 at 0.3 eV, the lowest energy that is looked at, so no onset is given. A clear window, in which it stays under 1 just above the plasmon, is looked for only where the plasmon lies under 5 eV.", "At 633 nm, by axis, ε is −3.1 + 20i at 13° from a, 0.56 + 19i along b and 2.1 + 18i at 15° from c. Depending on the polarisation, the reflectance runs from 50 to 57%, a contrast of 6 points by the unrounded values.", "The absorption of a small sphere of it in water has no strong, clear peak between 0.5 and 5 eV, but rises to 69 μm² per μm³ by 5 eV. The sphere's plasmon needs ε₁ near −3.5 and a small ε₂.", "From 0.77 eV to 2.22 eV, ε₁ is negative for one polarisation and positive for another, and that is the widest of several such stretches. But to count as hyperbolic it has to be larger in size than ε₂ in both, and no such range is 0.05 eV wide. Within that stretch it comes nearest at 1.93 eV, where ε is −3.0 + 21i at 13° from a and 2.7 + 18i at 15° from c."]}, "run_times": {"this_property": ["r²SCAN single point with independent-particle optics (10 atoms, 240 k-points, 120-point k-mesh for the optics, 192 bands, k·p interpolation between the k-points): 79 s on 16 vCPUs (AMD EPYC)."]}}